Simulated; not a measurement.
{"formula": "Mg3PdIn2", "space_group": "Cmmm", "property": "optical response and colour of a metal", "method": {"name": "r²SCAN", "program": "dft", "known_error": "In our tests on 21 metals, its reflectance near 633 nm missed the measured one by 4 percentage points in the median, but by 19 to 28 in copper, TiN and AuAl₂, and in an earlier test by 38 in VN."}, "notes": ["The spectrum is that of independent particles, without local fields or spin–orbit coupling. The free electrons' damping isn't calculated, but taken as 0.1 eV. The transitions between bands are smeared by 0.1 eV, and their lifetimes, which would smooth peaks and dips, are left out.", "A reflectance is a flat surface's at normal incidence, and the colour is that of its mirror reflection in daylight. They and ε are means over polarisations. The film is free-standing and has that mean ε, and the sunlight is AM1.5G. The sphere is far smaller than the wavelength, and a value for a range is a mean over photon energy.", "The lowest plasmon is taken as the first energy at which ε₁ rises through zero with an ε₂ under 2, or under 5 if that zero is sharp. The strongest peak of energy loss can lie far higher. Over 8 eV ε₁ often grazes zero, so the plasmon can be many eV wide, and another zero could have counted. Its energy hasn't been tested against measurement."], "values": {"unscreened_plasma_energy_of_free_electrons_eV": 6.61, "least_unscreened_plasma_energy_over_polarisations_eV": 6.25, "polarisation_of_plasmon_and_onset": "along c", "lowest_plasmon_eV": 11.67, "interband_onset_eV": null, "reflectance_percent": {"450 nm": 77, "550 nm": 82, "633 nm": 81, "650 nm": 81}, "permittivity_at_633_nm": {"ε1": -24, "ε2": 16}, "interband_ε2": {"0.5 eV": 133, "0.75 eV": 71, "1 eV": 47, "1.25 eV": 35, "1.5 eV": 21, "2 eV": 15, "3 eV": 7.1, "5 eV": 2.9}, "plasmonic_quality_−ε1/ε2_at_633_nm": 1.5, "colour_CIELAB": {"L*": 92, "a*": -1, "b*": 4, "C*": 4}, "sunlight_absorbed_by_an_opaque_piece_percent": 17, "daylight_through_a_10_nm_film_percent": 23, "width_of_hyperbolic_range_eV": 0.0, "absorption_of_a_small_sphere_in_water_um2_per_um3": {"400 to 700 nm": 12, "700 to 1350 nm": 1.7}, "mean_interband_ε2_from_800_to_2500_nm": 54}, "structure": {"cell": {"a": 4.596, "b": 13.839, "c": 7.605}, "sites": [["Mg", "4k", 0, 0, 0.2368], ["Mg", "8n", 0, 0.3223, 0.2053], ["Pd", "4i", 0, 0.1531, 0], ["In", "2b", 0.5, 0, 0], ["In", "2c", 0.5, 0, 0.5], ["In", "4j", 0, 0.1686, 0.5]], "relaxed_in": "r²SCAN", "starting_structure": "a calculated one from the Alexandria database"}, "ground_state": {"method": "r²SCAN", "program": "dft", "energy_above_hull_meV_per_atom": 38, "magnetic_order": "none"}, "notes_on_the_results": {"notes": ["The free electrons' plasma energy is 6.61 eV (6.6 along a, 6.3 along b and 7.0 along c). The plasmon is given for light polarised along c, where the crystal conducts best. With the transitions between bands, the lowest plasmon lies at 11.67 eV, where that polarisation's ε₁ rises through zero and ε₂, with the free electrons' part, is 0.45.", "For light polarised along c, the ε₂ of the transitions between bands is already over 1 at 0.3 eV, the lowest energy that is looked at, so no onset is given. A clear window, in which it stays under 1 just above the plasmon, is looked for only where the plasmon lies under 5 eV.", "The absorption of a small sphere of it in water has no strong, clear peak between 0.5 and 5 eV, but rises to 159 μm² per μm³ by 5 eV. The sphere's plasmon needs ε₁ near −3.5 and a small ε₂.", "The remaining notes are on the crystal's structure and ground state.", "The crystal's relaxation began in space group C2/m with 12 atoms in the primitive cell, and ended within 0.03 Å of the higher symmetry of space group Cmmm."]}, "run_times": {"this_property": ["r²SCAN single point with independent-particle optics (12 atoms, 240 k-points, 60-point k-mesh for the optics, 155 bands, k·p interpolation between the k-points): 54 s on 16 vCPUs (AMD EPYC)."]}}